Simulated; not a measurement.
{"formula": "MgRuIn2", "space_group": "Cmcm", "property": "electric field gradients and quadrupole couplings", "method": {"name": "r²SCAN", "program": "dft", "known_error": "In our tests on 74 crystals, 83 quadrupole couplings of various elements lay typically 10% from the measured ones, and within 25% four times in five, though small ones can be far off."}, "notes": ["The gradients are for atoms at rest. Vzz is the tensor's principal value of largest size. A coupling is the size of eQVzz/h, for the isotope's tabulated quadrupole moment Q (Stone, IAEA, INDC(NDS)-0833, 2021).", "Spin–orbit coupling is left out, which can move the gradients at and beside In. In our tests it moved some heavy elements' by next to nothing, and Bi's in Bi₂Se₃ by over half."], "caution": "Some of these results are doubtful; see the notes after them.", "values": {"sites": {"Mg": {"Vzz_1e21_V_per_m2": -2.03, "asymmetry": 0.94, "isotope": "25Mg", "quadrupole_coupling_size_MHz": 9.75, "highest_NQR_line_MHz": 2.6}, "Ru": {"Vzz_1e21_V_per_m2": 2.25, "asymmetry": 0.42, "isotope": "101Ru", "quadrupole_coupling_size_MHz": 25.1, "highest_NQR_line_MHz": 7.28}, "In": {"Vzz_1e21_V_per_m2": -12.9, "asymmetry": 0.63, "Vzz_axis": "at 42° to its shortest bond (to Ru)", "isotope": "115In", "quadrupole_coupling_size_MHz": 240, "highest_NQR_line_MHz": 38.8}}}, "structure": {"cell": {"a": 3.454, "b": 10.458, "c": 8.685}, "sites": [["Mg", "4c", 0, 0.0495, 0.25], ["Ru", "4c", 0, 0.7567, 0.25], ["In", "8f", 0, 0.363, 0.046]], "relaxed_in": "r²SCAN", "starting_structure": "a calculated one from the Alexandria database"}, "ground_state": {"method": "r²SCAN", "program": "dft", "energy_above_hull_meV_per_atom": 81, "magnetic_order": "none"}, "notes_on_the_results": {"notes": ["By Löwdin's projections, In's p orbital along the axis of Vzz holds 0.90 electrons, and the two across it 0.71 each on average. These counts move charge from anions to cations, so they compare only between sites with like neighbours, and to about 0.03 electron. In our tests an imbalance of under 0.2 electron followed the gradient poorly.", "At Mg and Ru, a coarser mesh of k-points may change the gradient by up to a quarter, or by 0.04 × 10²¹ V/m² where it is small.", "Where the asymmetry is near 1, Vzz's sign and axis say little."]}, "run_times": {"this_property": ["r²SCAN single point with electric field gradients, 2 runs (8 atoms): 10 s (1,176 k-points) and 19 s (2,592 k-points) on 16 vCPUs.", "r²SCAN single point (8 atoms, 576 k-points): 27 s on 4 vCPUs (AMD EPYC).", "Together these used 9.5 vCPU-minutes."]}}